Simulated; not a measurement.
{"formula": "Li2O", "space_group": "Fm-3m", "property": "the elastic constants, and the bulk, shear and Young's moduli", "method": {"name": "small strains, starting from the crystal as relaxed in AM05", "program": "VASP 6.6.1", "run_in": "AM05", "as_run": ["VASP strained the relaxed crystal, in AM05."], "in_general": "The cell is strained slightly along each independent direction, its atoms are relaxed, and the elastic constants are read from the stresses, in the ground state's own method and magnetic order. The moduli are Hill's means for a dense polycrystal at 0 K. They say how a perfect crystal gives at first, and nothing of when it yields or breaks. Our DFT code, VASP or ABINIT gives the forces and stresses, and our own scripts fit the constants to them. Outside our DFT code they also relax the atoms, and they correct VASP's stress for its cutoff."}, "notes": ["VASP strained the relaxed crystal, in AM05."], "values": {"bulk_modulus_in_GPa": 80, "shear_modulus_in_GPa": 69, "Young's_modulus_in_GPa": 161}, "structure": {"cell": {"a": 4.603}, "sites": [["Li", "8c", 0.25, 0.25, 0.25], ["O", "4a", 0, 0, 0]], "relaxed_in": "AM05", "starting_structure": "a measured one from the Crystallography Open Database"}, "notes_on_the_results": {"notes": ["Elastic constants in GPa (atoms relaxed under strains of about 1%): C₁₁ = 204, C₁₂ = 17.7, C₄₄ = 56.8.", "A polycrystal, by Hill's mean: bulk modulus 79.7 GPa, shear modulus 69.3 GPa, Young's modulus 161 GPa, Poisson's ratio 0.16."]}, "run_times": {"this_calculation": ["The learned potential PET-OMat, finite-difference Hessian to precondition DFT's relaxation, 2 runs (3 atoms): 11 s each on 4 vCPUs (AMD EPYC).", "VASP, AM05 relaxation in a fixed cell for the elastic constants, 2 runs (3 atoms, 9×9×9 k-mesh, 2 steps): 12 to 14 s each on 16 vCPUs (AMD EPYC).", "Together these used 8.4 vCPU-minutes."]}}